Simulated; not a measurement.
{"formula": "RbI3", "space_group": "Pnma", "property": "point defect", "of": {"defect": "Se on I's site", "site": ["I", "4c", 0.1253, 0.25, 0.5443]}, "method": {"name": "r²SCAN+rVV10 supercell at one k-point, searched from several starting structures in PBEsol, corrected for its size, and set against HSE06's band edges", "program": "VASP 6.6.1, with our DFT code for the band edges and the permittivity, and pydefect 0.10.1 for the correction", "known_error": "Twenty-four acceptors' levels were 0.26 eV from measured ones on average, and mostly too deep; formation energies were 0.5 eV off for Schottky and Frenkel pairs, nearly all in halides, and a like calculation of neutral oxygen vacancies was 0.8 eV off."}, "notes": ["The remaining notes are on the crystal's structure and ground state.", "The gap of a halide in r²SCAN+rVV10 is typically 25 to 35% too narrow, by our tests.", "With spin–orbit coupling a gap in r²SCAN+rVV10 is usually too narrow, so it needn't be nearer the real one than the gap without."], "caution": "Some of these results are doubtful; see the notes after them.", "values": {"host_band_gap_eV": 2.58, "stable_charges": [1, 0, -1], "transition_levels": [{"charges": "+1/0", "above_valence_band_eV": 1.03, "below_conduction_band_eV": 1.55}, {"charges": "0/-1", "above_valence_band_eV": 1.05, "below_conduction_band_eV": 1.53}], "formation_energy_with_fermi_level_at_valence_band_top_eV": {"+1": -0.04, "0": 0.99, "-1": 2.04}, "formation_energy_with_fermi_level_in_mid_gap_eV": 0.75, "growth_for_these_energies": {"chemical_potentials_from_elements_at_0_K_eV": {"Se": 0.0, "I": -0.1}, "in_equilibrium_with": ["elemental Se", "solid RbI from the Materials Project"]}, "unpaired_electrons": {"+1": 0, "0": 1, "-1": 0}, "capture_of_a_carrier": {"charge_before": 0, "captures": "electron", "zero_phonon_line_eV": 1.53, "relaxation_energy_eV": 0.65, "mean_phonon_energy_meV": 11, "huang_rhys_factor": 59.9, "classical_barrier_to_nonradiative_capture_eV": 0.3, "emission_peak_if_radiative_eV": 0.89, "emission_width_at_300_K_eV": 0.43}}, "structure": {"cell": {"a": 10.742, "b": 6.556, "c": 9.73}, "sites": [["Rb", "4c", 0.1695, 0.25, 0.0272], ["I", "4c", 0.1253, 0.25, 0.5443], ["I", "4c", 0.3428, 0.25, 0.3468], ["I", "4c", 0.4228, 0.25, 0.7625]], "relaxed_in": "r²SCAN+rVV10", "starting_structure": "a calculated one from the Materials Project"}, "ground_state": {"method": "r²SCAN+rVV10", "program": "our DFT code", "energy_above_hull_meV_per_atom": 0, "magnetic_order": "none"}, "notes_on_the_results": {"notes": ["Charges from +1 to −1 were calculated, in a supercell of 48 atoms whose images lie 9.7 Å apart. There, at one mean-value k-point, away from Γ, VASP relaxed eleven defect structures with PBEsol, and then, with r²SCAN+rVV10, the best at each charge that the defect held. A relaxation stops, often at its first step in the second functional, once it is predicted to gain under 4 meV more in the first or 8 meV in the second, and that gain is counted. One that runs out of steps may have up to 50 meV left. The size correction (after Kumagai and Oba) uses a static permittivity of 4.9 to 10.8 by axis. Of three sites it is on the one that is lowest at a charge of −1, by 0.56 and 0.59 eV in PBEsol. Its other charges were started only there, and on another site its levels may differ.", "Aligned by the mean electrostatic potential, HSE06's valence-band top lies 0.37 eV below r²SCAN+rVV10's, and its conduction-band bottom 0.24 eV above r²SCAN+rVV10's, whose gap is 1.97 eV with the supercell's settings. These values leave out spin–orbit coupling, which narrows the ground state's gap by 0.15 eV. Unless it is said below, a deep level stays put while those edges move, so its depth changes by that edge's shift.", "At a charge of −1, it has 3 I at 2.77 to 2.90 Å, where I had 2 I at 2.88 to 3.02 Å, and lies 0.5 Å off the site. At a charge of 0, with one unpaired electron and 79% of the atoms' spin on one Se and two I, it has 3 I at 2.72 to 2.87 Å, where I had 2 I at 2.88 to 3.02 Å, and lies 0.7 Å off the site. At a charge of +1, it has 4 I at 2.62 to 3.03 Å, where I had 2 I at 2.88 to 3.02 Å, and lies 1.6 Å off the site, and 2 I atoms have moved 0.7 to 0.9 Å towards the defect's site.", "By these energies the crystal can't form from I₂ at 1000 K and 1 bar (−1.06 eV for I), so the growth that needs the least of that gas is taken, whether or not it is the best.", "At a charge of 0 the defect can capture an electron from the conduction-band bottom, which frees 1.53 eV. The atoms then move, by 10.3 amu^½ Å in mass-weighted distance, and give 0.65 eV to phonons, so the emission peaks at 0.89 eV. Of that relaxation, 0.10 eV is the correction for the cell's size, mostly for the ions' polarisation beyond it. The motion and its forces are only those within the cell. By the forces that set off that motion, the phonons' mean energy is 11 meV, and so the Huang–Rhys factor is 60. That makes the band 0.20 eV wide at half its height in the cold, and 0.43 eV at 300 K. The two states' parabolas cross 0.30 eV up, which is the classical barrier to capture without light. Any error in HSE06's gap passes into these energies. Stiff modes rule the phonons' mean energy, so the Huang–Rhys factor is a lower bound. The electron is taken from its band's edge, though by this method it first traps itself in this crystal, by 0.95 eV, which would lower the zero-phonon line by as much. In our tests in GaN, this method's emission peaks were 0.15 to 0.9 eV too low.", "Not every starting structure settled in the search for a distortion that traps a hole at a charge of −1, so a lower state at a charge of 0 may have been missed.", "These further numbers aren't settled. At a charge of 0 the search for a trapped hole found one that is bound by 1.20 eV, but its level reached the gap's other edge, where this method can't follow it. The distortion that traps the hole costs 0.59 eV, so that its light would peak at 0.79 eV.", "With the Fermi level less than 0.04 eV above the valence-band top, or less than 0.54 eV below the conduction-band bottom, its energy is below zero, so it would form until it had pushed the Fermi level back.", "The charge 0 is stable by only 0.01 eV, which is within this method's error, so it may not be stable at all. Only the nearest neighbours are listed, so longer bonds may be left out. HSE06 often makes so wide a gap too narrow, by a few tenths of an eV or, in the widest, by over 2 eV, so levels may lie further from one edge or both than is given, and one just inside the true gap may be missed. The edges' error also passes into the formation energies of charged states, and of those with a shallow or localised carrier."]}, "run_times": {"this_property": ["Our DFT code, r²SCAN single point, 2 runs (16 atoms): 20 s (16 k-points) and 33 s (60 k-points) on 4 vCPUs (AMD EPYC).", "Our DFT code, r²SCAN single point with band energies, 3 runs (16 atoms, 16 k-points): from 17 s (bands at 27 k-points) to 28 s (bands at 54 k-points) on 16 vCPUs (AMD EPYC), summing to 71 s.", "Our DFT code, r²SCAN single point with band energies (16 atoms, 16 k-points, bands at 4 k-points): 17 s on 4 vCPUs (AMD EPYC).", "Our DFT code, HSE06 single point with band energies (16 atoms, 16 k-points, bands at 3 k-points): 3.0 min on 32 vCPUs (AMD EPYC).", "Our DFT code, r²SCAN single point with band energies (16 atoms, 45 k-points, bands at 4 k-points): 22 s on 4 vCPUs (AMD EPYC).", "Our DFT code, r²SCAN DFPT Γ-point phonons, permittivity and Born charges with their ground state (16 atoms, 24 k-points, further k-points of its own for the field's response): 46 s on 16 vCPUs (AMD EPYC).", "pydefect, finite-size charge corrections, 26 runs: 2 to 3 s each on 4 vCPUs, summing to 58 s.", "Its runs, timed or not, include those on the perfect crystal, and any on an element, but not those behind its hull of competing phases."]}}